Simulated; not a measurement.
{"series": "Guests put into the same voids of amorphous Hf₄₁Si₁₁N₄₈, in which only the guest changes", "guest": "Sb", "host": "amorphous Hf₄₁Si₁₁N₄₈", "what": "One extra Sb atom, put in turn into each cell's roomiest void and the roomiest that lies 4.5 Å or more from that, and the lowest way that was found out of the place in which it comes to rest. That can be the site of a host atom, which it has pushed away. These are single hops, often uphill or with neighbours moving too, and not a path across the film.", "method": "Plane-wave PAW DFT in our DFT code, in neutral cells at the host's own lattice, with a Gaussian smearing of 0.1 eV and no vibrational terms. r²SCAN relaxed the atoms to about 0.025 eV/Å, and ran climbing-image elastic bands to 0.06, at the one k-point (¼, ¼, ¼) and without the program's default test that a top has only one unstable direction. Its energies are single points with a search for lower electronic states, on a shifted 2×2×2 mesh, with a smooth cutoff centred on 510 eV, and are extrapolated to no smearing. PBEsol and RPBE have the same structures, scaled to the host's volume in that functional, with no relaxation or search of their own, so a very low barrier can come out negative. They start from r²SCAN's state, or for a foreign guest from V to Ni afresh, with a moment on it.", "search": "The learned potential PET-MAD-S 1.6 let the guest fall, up to six times, to any lower state that it found within 2 Å or behind a barrier under 0.3 eV. It then pulled it in up to 16 directions until it rested in a well 2 Å or more away, and relaxed up to six of those paths. r²SCAN ran up to four of the lowest. From r²SCAN's start, another learned potential then made bands to up to 32 points around the guest, and r²SCAN ran up to three of the lowest. Where r²SCAN met a lower start, both searches proposed again from there, for up to six rounds in all. r²SCAN's lowest band from the last start that moves the guest 1.8 Å or more is given, with any that ends in a well preferred.", "definitions": "The solution energy is the cell's with the guest, less the host's and that of an atom of the guest's element. Where the host relaxed to a lower state once the guest was taken out, that state is the reference (host_settled_by_eV). The barrier is the path's top over its start, and the top over the element is the sum of those two. Any settling of the glass along the path counts in its top and end. Where the guest's resting place includes the chief moves of a still lower state, which the same cell reached once a guest was taken out in another run, that one is the reference (host_settled_in_another_run_by_eV). An element's reference is its crystal, relaxed in each functional: rhombohedral Sb. A rate is (kT/h) exp(−barrier/kT), with that prefactor assumed, for a guest that is already at the start. It ignores the hop back, and so is no rate of diffusion. Neighbours lie within 0.45 Å of the sum of the two covalent radii. Charges and volumes are Bader's, and are null where the program warned of unstable basins at or beside the guest, and for Be, whose charges proved erratic. Moments are Hirshfeld's, and in a host that is otherwise no magnet a small one on the cell alone may be an artefact. atoms_near lists those within 3.6 Å of the guest, by their x, y and z from it in Å. band is at the one k-point, and gives each image's distance of the guest from its start in Å, and its energy in eV. Of the other bands, an unfinished one was usually stopped as too high, so its top is no saddle, and one to no well ends under 0.05 eV below its top. band's_warnings are the program's own codes. estimated_change_at_a_relaxed_volume_eV comes from the pressures and the bulk modulus, and isn't included in any value.", "lab_check": "This missed its check. It rests on three loose measurements of Cu's activation energy, with a mark of 25% on average. The last probably includes the energy of solution, and our mean top over the element is 58% under it. We found no value that we could use for amorphous Ta–N, Ta–Si–N, Ti–Si–N, W–N or a carbide. In 32 scored cases in metallic glasses the same barrier was on average 53% off, and too low in all. So these single hops' barriers and rates shouldn't be taken for those of long-range diffusion. No solution energy was checked.", "known_errors": "Sites differ, so in nitrides and carbides a case's mean solution energy has a standard error of about 0.24 eV (34% of its typical size), and its mean barrier one of 0.23 eV (18%). In other hosts those are 0.16 eV (26%) and 0.18 eV (16%). A missed path leaves a barrier too high, and a missed site leaves a solution energy too high and usually its barrier too low. A settling of the glass that no run exposed counts as binding, and leaves a solution energy too low. The later rounds of the search lowered the first round's top by over 0.1 eV in 161 of 791 voids. In 5% of hops the motion across the top is chiefly the host's, so the barrier of the guest's own step may differ. In 15 cases, a search twice as hard from another seed moved 90 solution energies by a mean of 0.24 eV (31% of their mean size): 22 down and 14 up by over 0.1 eV, and at worst by 2.0. It moved 88 barriers by a mean of 0.29 eV (22% of their mean size): 22 down and 24 up by over 0.1 eV, and at worst by 2.5. It moved those 15 cases' mean barriers by a mean of 0.16 eV (12% of their mean size). Going from the one k-point to the mesh moved 1309 barriers of voids and vacancies by a mean of 0.05 eV (5% of their mean size), and a 3×3×3 mesh then moved 16 voids' barriers by a mean of 0.02 eV (1% of their mean size). VASP's r²SCAN, on the same structures, differed from 23 barriers by a mean of 0.005 eV (0.5% of their mean size). The test of a top's order left 13 voids' barriers unchanged, 12 of them in metallic glasses. Three more, in trial cells of nitrides, gave no comparison, as the repeat found a lower start. No larger cell was tried.", "the_host": {"cells": "3 periodic cells with no surface, chosen from four or five for a low energy and no strong Bragg peak, though so small a cell can be partly ordered or demixed. Learned potentials quenched them from the melt (NEP89, under 1 GPa, at about 600 K/ps; PET-MAD-S 1.6 at about 300 K/ps), with springs to keep hot anions from pairing. The learned PET-MAD-S 1.6 annealed each briefly and kept whichever of 430 or more local disturbances, swaps of unlike atoms among them, lowered it, and r²SCAN relaxed it to about zero stress. Such a glass can still settle further, and a deposited film can be more porous, less pure or crystalline.", "atoms_in_a_cell": {"Hf": 46, "N": 54, "Si": 12}, "in_r²SCAN_without_spin": {"density_g_cm3": 9.89, "one_cell's_rough_bulk_modulus_GPa": 170, "states_at_the_Fermi_level_per_eV_and_atom": 0.15, "mean_Bader_charges_e": {"Hf": 2.19, "N": -1.85, "Si": -0.09}}}, "over_the_voids": {"solution_energy_eV": {"count": 6, "mean": {"r²SCAN": 1.03, "PBEsol": 0.84, "RPBE": 1.11}, "r²SCAN's_range": [0.2, 1.53], "r²SCAN's_standard_error": 0.2, "methods'_agreement_beyond_0.05_eV": {"on_each_member's_sign": {"agree": 6, "disagree": 0}, "on_each_pair's_order": {"agree": 11, "disagree": 0, "too_close_to_tell": 4}}}, "barrier_eV": {"count": 6, "mean": {"r²SCAN": 2.19, "PBEsol": 2.12, "RPBE": 2.07}, "r²SCAN's_range": [0.83, 3.28], "r²SCAN's_standard_error": 0.39, "methods'_agreement_beyond_0.05_eV": {"on_each_member's_sign": {"agree": 6, "disagree": 0}, "on_each_pair's_order": {"agree": 15, "disagree": 0}}}, "top_over_the_element_eV": {"count": 6, "mean": {"r²SCAN": 3.22, "PBEsol": 2.95, "RPBE": 3.18}, "r²SCAN's_range": [2.18, 4.62], "r²SCAN's_standard_error": 0.47, "methods'_agreement_beyond_0.05_eV": {"on_each_member's_sign": {"agree": 6, "disagree": 0}, "on_each_pair's_order": {"agree": 11, "disagree": 3, "too_close_to_tell": 1}}}}, "voids": [{"cell": 1, "solution_energy_eV": {"r²SCAN": 1.36, "PBEsol": 1.26, "RPBE": 1.35}, "barrier_eV": {"r²SCAN": 0.83, "PBEsol": 1.01, "RPBE": 0.92}, "top_over_the_element_eV": {"r²SCAN": 2.19, "PBEsol": 2.27, "RPBE": 2.26}, "end_over_start_eV": {"r²SCAN": 0.12, "PBEsol": 0.08, "RPBE": 0.11}, "log10_of_the_hop's_rate_per_s": {"100 °C": {"r²SCAN": 1.7, "PBEsol": -0.8, "RPBE": 0.5, "spread": 2.5}, "400 °C": {"r²SCAN": 6.9, "PBEsol": 5.5, "RPBE": 6.3, "spread": 1.4}}, "in_r²SCAN": {"start's_distance_from_the_void_Å": 1.4, "at_the_start": {"neighbours": {"Hf": {"count": 6, "shortest_Å": 2.9, "mean_Å": 3.21}, "Si": {"count": 3, "shortest_Å": 2.62, "mean_Å": 2.77}}, "charge_e": -0.52, "volume_Å³": 28.5, "moment_μB": 0.0, "atoms_near": "Si -0.23 -0.85 -2.47; N 1.23 2.02 1.30; Si -0.19 -2.65 0.89; Si 1.99 -1.79 1.08; Hf 1.49 2.37 -0.77; Hf 0.08 1.03 2.77; Hf -2.28 -1.87 -0.87; N 0.22 2.20 -2.46; Hf 2.92 0.82 1.40; N -2.97 0.04 -1.60; N 1.42 -1.29 -2.80; Hf -1.75 1.29 -2.72; Hf 1.19 -2.99 -1.38; N -1.50 -0.36 3.25"}, "host_atoms_displaced_over_1_Å_at_the_start": {"Hf": 1, "N": 1, "Si": 2}, "rise_in_the_cell's_pressure_on_insertion_GPa": 2.06, "estimated_change_at_a_relaxed_volume_eV": {"solution_energy": -0.12, "barrier": -0.06}, "at_the_top": {"neighbours": {"Hf": {"count": 5, "shortest_Å": 3.0, "mean_Å": 3.13}, "Si": {"count": 1, "shortest_Å": 2.63, "mean_Å": 2.63}}, "charge_e": -1.04, "volume_Å³": 35.6, "moment_μB": 0.0, "cell's_moment_μB": 0.5, "atoms_near": "Si 0.49 -2.50 0.68; N 0.99 2.48 1.21; Hf -2.53 -1.29 -0.98; Hf -0.21 1.48 2.63; Hf 1.19 2.78 -0.80; Hf 2.66 1.23 1.33; Hf 0.85 -2.48 -2.00; Si -0.93 -0.51 -3.21; N 0.78 -0.67 -3.26"}, "moving_most_across_the_top": "Si, 3.9 Å from the guest", "at_the_end": {"neighbours": {"Hf": {"count": 3, "shortest_Å": 2.77, "mean_Å": 2.82}, "Si": {"count": 2, "shortest_Å": 2.68, "mean_Å": 2.69}}, "charge_e": -0.56, "volume_Å³": 26.3, "moment_μB": 0.0}, "jump_Å": 3.12, "neighbours_left_behind": 6, "other_atoms_that_moved_over_1_Å": ["Si 2.3", "Si 1.5", "N 1.0"], "band": [[0.0, 0.0], [0.1, 0.19], [0.2, 0.31], [0.5, 0.84], [1.1, 0.43], [2.4, 0.42], [3.1, 0.12]], "other_bands'_tops_eV": ["1.06", "1.11", "1.38", "2.41 (unfinished)", "4.87 (unfinished)", "4.90 (unfinished)"], "moved_with_spin": false, "rise_in_the_cell's_pressure_from_start_to_top_GPa": 0.47}}, {"cell": 1, "took_the_site_of_a_host_atom": "Si", "solution_energy_eV": {"r²SCAN": 1.53, "PBEsol": 1.36, "RPBE": 1.54}, "barrier_eV": {"r²SCAN": 3.07, "PBEsol": 3.06, "RPBE": 2.76}, "top_over_the_element_eV": {"r²SCAN": 4.61, "PBEsol": 4.42, "RPBE": 4.3}, "end_over_start_eV": {"r²SCAN": 3.01, "PBEsol": 3.06, "RPBE": 2.76}, "log10_of_the_hop's_rate_per_s": {"100 °C": {"r²SCAN": -28.6, "PBEsol": -28.5, "RPBE": -24.4, "spread": 4.2}, "400 °C": {"r²SCAN": -9.9, "PBEsol": -9.8, "RPBE": -7.5, "spread": 2.4}}, "in_r²SCAN": {"start's_distance_from_the_void_Å": 3.1, "at_the_start": {"neighbours": {"Hf": {"count": 4, "shortest_Å": 2.91, "mean_Å": 2.97}, "Si": {"count": 2, "shortest_Å": 2.56, "mean_Å": 2.75}}, "charge_e": -0.8, "volume_Å³": 28.8, "moment_μB": 0.0, "atoms_near": "Si 0.11 -2.25 -1.21; Hf 1.87 2.02 0.95; Si -1.57 -0.84 -2.34; Hf -1.26 0.80 2.59; Hf 1.40 -0.58 2.57; Hf -2.88 0.72 -0.43; Si 2.04 -2.22 0.44; N 0.66 1.61 2.66; N 0.42 3.21 -0.14; Si -1.29 1.54 -2.72; Si 1.34 0.69 -3.12"}, "host_atoms_displaced_over_1_Å_at_the_start": {"N": 2, "Si": 3}, "rise_in_the_cell's_pressure_on_insertion_GPa": 2.01, "estimated_change_at_a_relaxed_volume_eV": {"solution_energy": -0.12, "barrier": -0.25}, "at_the_top": {"neighbours": {"Hf": {"count": 5, "shortest_Å": 2.76, "mean_Å": 2.98}, "Si": {"count": 1, "shortest_Å": 2.8, "mean_Å": 2.8}}, "charge_e": -1.01, "volume_Å³": 30.8, "moment_μB": 0.0, "atoms_near": "Hf 2.36 0.55 1.32; Hf -2.65 -0.76 -0.15; Si -0.83 0.11 -2.67; N 1.87 2.29 0.20; Hf -0.83 -0.66 2.79; Hf 1.53 1.80 -1.85; Si -1.03 -2.19 -1.97; N 1.15 0.02 2.95; N -0.48 1.88 -2.66; Si 1.68 -0.77 -2.82; Hf -2.28 2.08 -1.39; N -3.12 1.33 0.32; N -2.69 -0.74 2.00"}, "moving_most_across_the_top": "the guest", "at_the_end": {"neighbours": {"Hf": {"count": 6, "shortest_Å": 2.77, "mean_Å": 2.96}, "Si": {"count": 1, "shortest_Å": 2.93, "mean_Å": 2.93}}, "charge_e": -1.11, "volume_Å³": 30.6, "moment_μB": 0.0}, "jump_Å": 2.05, "neighbours_left_behind": 3, "other_atoms_that_moved_over_1_Å": ["Hf 1.3", "N 1.3"], "band": [[0.0, 0.0], [0.3, 0.81], [0.2, 1.89], [0.1, 2.36], [0.5, 2.44], [1.6, 3.02], [2.0, 2.96]], "other_bands'_tops_eV": ["3.37", "3.37"], "proposed_paths_that_gave_no_band": 1, "moved_with_spin": false, "rise_in_the_cell's_pressure_from_start_to_top_GPa": 1.56}}, {"cell": 2, "solution_energy_eV": {"r²SCAN": 0.2, "PBEsol": 0.07, "RPBE": 0.51}, "barrier_eV": {"r²SCAN": 2.24, "PBEsol": 1.92, "RPBE": 2.02}, "top_over_the_element_eV": {"r²SCAN": 2.44, "PBEsol": 1.98, "RPBE": 2.53}, "end_over_start_eV": {"r²SCAN": 1.97, "PBEsol": 1.65, "RPBE": 1.75}, "log10_of_the_hop's_rate_per_s": {"100 °C": {"r²SCAN": -17.3, "PBEsol": -13.0, "RPBE": -14.4, "spread": 4.3}, "400 °C": {"r²SCAN": -3.6, "PBEsol": -1.2, "RPBE": -2.0, "spread": 2.4}}, "in_r²SCAN": {"start's_distance_from_the_void_Å": 0.6, "at_the_start": {"neighbours": {"Hf": {"count": 7, "shortest_Å": 2.77, "mean_Å": 3.08}}, "charge_e": -1.34, "volume_Å³": 32.9, "moment_μB": 0.0, "atoms_near": "Hf 0.31 2.69 0.62; Hf -2.82 0.44 0.16; Hf 2.79 0.54 -0.47; Hf 1.25 -2.55 0.98; Hf 0.63 -1.44 -2.62; N -0.85 -2.67 1.30; N -2.18 1.46 -1.74; N 2.16 2.51 0.03; N 0.56 -3.18 -1.13; N 3.07 -1.52 0.24; N -3.13 -1.21 -0.91; Hf -1.56 -3.01 -0.79; N -0.47 0.17 -3.46; Hf -0.39 2.13 -2.75; N -2.76 -0.13 2.18; N 2.60 -0.46 -2.34; N 1.39 2.06 2.53"}, "host_atoms_displaced_over_1_Å_at_the_start": {"Hf": 2, "N": 5}, "rise_in_the_cell's_pressure_on_insertion_GPa": 0.55, "estimated_change_at_a_relaxed_volume_eV": {"solution_energy": -0.01, "barrier": -0.02}, "at_the_top": {"neighbours": {"Hf": {"count": 5, "shortest_Å": 2.91, "mean_Å": 3.07}, "N": {"count": 1, "shortest_Å": 2.18, "mean_Å": 2.18}}, "charge_e": -0.39, "volume_Å³": 31.7, "moment_μB": 0.0, "atoms_near": "N -0.15 1.91 -1.04; N 1.60 -2.23 0.24; Hf 1.56 1.09 -2.20; Hf -0.29 -2.71 1.06; Hf -1.20 2.73 0.60; N 1.19 -0.88 -2.69; N 0.08 2.13 2.23; Hf -0.82 -1.62 -2.62; Hf 0.57 0.22 3.25; N -0.12 -1.86 2.94; N -0.94 -3.25 -1.10"}, "moving_most_across_the_top": "the guest", "at_the_end": {"neighbours": {"Hf": {"count": 6, "shortest_Å": 2.89, "mean_Å": 3.18}, "N": {"count": 1, "shortest_Å": 2.18, "mean_Å": 2.18}}, "charge_e": -0.26, "volume_Å³": 29.8, "moment_μB": 0.0}, "jump_Å": 2.44, "neighbours_left_behind": 4, "other_atoms_that_moved_over_1_Å": ["Hf 1.9", "N 1.6", "N 1.1"], "band": [[0.0, 0.0], [0.2, 0.1], [0.2, 0.45], [0.3, 0.3], [0.2, 0.28], [0.1, 0.43], [0.1, 0.53], [0.1, 0.58], [0.4, 1.15], [1.4, 2.27], [2.4, 1.99]], "other_bands'_tops_eV": ["2.74 (unfinished)", "3.86 (unfinished)", "3.99 (unfinished)"], "moved_with_spin": false, "rise_in_the_cell's_pressure_from_start_to_top_GPa": 0.51}}, {"cell": 2, "solution_energy_eV": {"r²SCAN": 0.81, "PBEsol": 0.77, "RPBE": 0.89}, "barrier_eV": {"r²SCAN": 1.38, "PBEsol": 1.42, "RPBE": 1.45}, "top_over_the_element_eV": {"r²SCAN": 2.18, "PBEsol": 2.19, "RPBE": 2.34}, "end_over_start_eV": {"r²SCAN": 0.63, "PBEsol": 0.51, "RPBE": 0.82}, "log10_of_the_hop's_rate_per_s": {"100 °C": {"r²SCAN": -5.7, "PBEsol": -6.3, "RPBE": -6.7, "spread": 1.0}, "400 °C": {"r²SCAN": 2.8, "PBEsol": 2.5, "RPBE": 2.3, "spread": 0.5}}, "in_r²SCAN": {"start's_distance_from_the_void_Å": 0.6, "at_the_start": {"neighbours": {"Hf": {"count": 6, "shortest_Å": 2.74, "mean_Å": 2.91}}, "charge_e": -1.15, "volume_Å³": 29.8, "moment_μB": 0.0, "atoms_near": "Hf 2.72 -0.26 0.12; N 1.92 0.74 1.86; Hf -0.85 2.63 -0.87; Hf -0.27 1.79 2.26; Hf -2.87 0.42 0.35; N -0.02 -2.00 -2.13; Hf -1.49 -0.51 -2.50; Hf -1.16 -2.78 -0.31; N -2.62 -1.26 -0.94; N -1.92 2.20 0.94; N 2.43 0.64 -2.20; N -2.48 1.46 -1.76; N -0.40 0.02 3.43; Si 1.11 1.69 -2.81; N 1.28 2.96 -1.55; N -0.65 -3.11 1.67"}, "host_atoms_displaced_over_1_Å_at_the_start": {"N": 1, "Si": 1}, "rise_in_the_cell's_pressure_on_insertion_GPa": 2.93, "estimated_change_at_a_relaxed_volume_eV": {"solution_energy": -0.25, "barrier": 0.0}, "at_the_top": {"neighbours": {"Hf": {"count": 4, "shortest_Å": 2.71, "mean_Å": 2.89}, "N": {"count": 1, "shortest_Å": 2.14, "mean_Å": 2.14}}, "charge_e": -0.43, "volume_Å³": 32.7, "moment_μB": 0.0, "atoms_near": "N -0.34 0.10 -2.11; Hf 2.16 1.56 0.49; Hf -2.13 -1.57 0.60; Hf -2.17 0.94 -1.74; N 3.04 -0.10 -1.02; Hf 1.69 0.34 -2.71; N -1.32 -1.64 2.43; N -3.28 0.16 -0.11; N 1.78 2.31 -1.63; N 1.08 2.58 1.97"}, "moving_most_across_the_top": "the guest", "at_the_end": {"neighbours": {"Hf": {"count": 8, "shortest_Å": 2.79, "mean_Å": 3.2}, "N": {"count": 1, "shortest_Å": 2.21, "mean_Å": 2.21}}, "charge_e": -0.38, "volume_Å³": 28.0, "moment_μB": 0.0}, "jump_Å": 3.44, "neighbours_left_behind": 4, "other_atoms_that_moved_over_1_Å": [], "band": [[0.0, 0.0], [0.1, 0.14], [0.2, 0.36], [0.7, 0.82], [1.0, 1.0], [1.8, 1.36], [2.6, 1.06], [3.1, 0.95], [3.4, 0.8], [3.4, 0.71]], "other_bands'_tops_eV": ["1.36", "1.96 (unfinished)", "2.54 (unfinished)", "2.84 (unfinished)"], "moved_with_spin": false, "rise_in_the_cell's_pressure_from_start_to_top_GPa": -0.01}}, {"cell": 3, "solution_energy_eV": {"r²SCAN": 0.91, "PBEsol": 0.77, "RPBE": 1.09}, "barrier_eV": {"r²SCAN": 2.36, "PBEsol": 2.09, "RPBE": 2.28}, "top_over_the_element_eV": {"r²SCAN": 3.27, "PBEsol": 2.86, "RPBE": 3.37}, "end_over_start_eV": {"r²SCAN": 2.22, "PBEsol": 2.04, "RPBE": 2.04}, "log10_of_the_hop's_rate_per_s": {"100 °C": {"r²SCAN": -18.9, "PBEsol": -15.3, "RPBE": -17.8, "spread": 3.6}, "400 °C": {"r²SCAN": -4.5, "PBEsol": -2.5, "RPBE": -3.9, "spread": 2.0}}, "host_settled_in_another_run_by_eV": {"r²SCAN": 0.12}, "in_r²SCAN": {"start's_distance_from_the_void_Å": 0.8, "at_the_start": {"neighbours": {"Hf": {"count": 8, "shortest_Å": 2.79, "mean_Å": 3.16}}, "charge_e": -1.38, "volume_Å³": 32.5, "moment_μB": 0.0, "atoms_near": "Hf -0.69 -0.07 2.70; Hf 1.52 2.37 -0.25; Hf -1.60 -2.34 -0.40; Hf -2.67 0.89 -1.12; N -2.08 -0.88 -2.29; Hf -0.02 -1.29 -2.97; N 2.11 -1.01 -2.25; N 2.36 -2.11 1.14; N 0.20 -2.94 -1.62; N 0.01 1.88 2.84; Si 3.14 0.20 -1.36; Hf -1.41 2.73 1.59; Hf 2.26 -2.56 -0.85; Hf 3.26 -0.11 1.46; N -0.22 0.88 -3.48"}, "host_atoms_displaced_over_1_Å_at_the_start": {"N": 2}, "rise_in_the_cell's_pressure_on_insertion_GPa": 1.39, "estimated_change_at_a_relaxed_volume_eV": {"solution_energy": -0.04, "barrier": 0.01}, "at_the_top": {"neighbours": {"Hf": {"count": 7, "shortest_Å": 2.75, "mean_Å": 3.04}}, "charge_e": -1.26, "volume_Å³": 33.7, "moment_μB": 0.0, "atoms_near": "Hf -1.00 1.21 -2.26; Hf 0.11 -2.32 -1.53; Hf 1.55 0.55 2.28; Hf 0.48 2.91 0.58; N 0.05 -1.22 2.75; Hf -1.08 -2.41 1.46; N -0.05 1.92 2.38; N -1.92 -2.47 -0.44; N 0.69 -3.10 0.32; N -1.11 2.94 -0.82; N 2.44 1.91 0.96; Hf -2.89 1.71 0.22; N -0.19 -0.56 -3.34; Hf -1.24 0.25 3.33"}, "moving_most_across_the_top": "the guest", "at_the_end": {"neighbours": {"Hf": {"count": 7, "shortest_Å": 2.72, "mean_Å": 2.95}}, "charge_e": -1.26, "volume_Å³": 31.8, "moment_μB": 0.0}, "jump_Å": 2.64, "neighbours_left_behind": 4, "other_atoms_that_moved_over_1_Å": ["N 1.2", "N 1.1", "N 1.1"], "band": [[0.0, 0.0], [0.1, 0.25], [0.1, 0.41], [0.3, 1.03], [0.8, 1.68], [2.0, 2.42], [2.5, 2.37], [2.6, 2.23]], "other_bands'_tops_eV": ["2.50"], "proposed_paths_that_gave_no_band": 1, "moved_with_spin": false, "rise_in_the_cell's_pressure_from_start_to_top_GPa": -0.12}}, {"cell": 3, "solution_energy_eV": {"r²SCAN": 1.34, "PBEsol": 0.8, "RPBE": 1.31}, "barrier_eV": {"r²SCAN": 3.28, "PBEsol": 3.19, "RPBE": 2.98}, "top_over_the_element_eV": {"r²SCAN": 4.62, "PBEsol": 3.99, "RPBE": 4.29}, "end_over_start_eV": {"r²SCAN": 0.55, "PBEsol": 0.34, "RPBE": 0.48}, "log10_of_the_hop's_rate_per_s": {"100 °C": {"r²SCAN": -31.3, "PBEsol": -30.2, "RPBE": -27.4, "spread": 3.9}, "400 °C": {"r²SCAN": -11.4, "PBEsol": -10.8, "RPBE": -9.2, "spread": 2.2}}, "in_r²SCAN": {"start's_distance_from_the_void_Å": 1.7, "at_the_start": {"neighbours": {"Hf": {"count": 6, "shortest_Å": 2.77, "mean_Å": 3.09}, "Si": {"count": 1, "shortest_Å": 2.51, "mean_Å": 2.51}}, "charge_e": -0.96, "volume_Å³": 29.1, "moment_μB": 0.0, "atoms_near": "Si 1.87 1.39 -0.92; Hf -0.09 -0.65 2.69; N 1.47 -1.89 -1.46; Hf -0.89 1.48 -2.21; Hf -0.89 2.47 1.05; N -0.08 -2.63 1.63; N -2.56 1.74 -0.66; Hf -2.24 -2.19 1.09; Hf 0.33 -3.28 -0.41; N -1.75 -2.77 -0.87; N 2.10 -0.81 2.68; Hf 1.99 -0.45 -2.88"}, "host_atoms_displaced_over_1_Å_at_the_start": {"Hf": 3, "N": 1, "Si": 2}, "rise_in_the_cell's_pressure_on_insertion_GPa": 1.94, "estimated_change_at_a_relaxed_volume_eV": {"solution_energy": -0.1, "barrier": -0.25}, "at_the_top": {"neighbours": {"Hf": {"count": 3, "shortest_Å": 2.6, "mean_Å": 2.69}, "Si": {"count": 1, "shortest_Å": 2.67, "mean_Å": 2.67}}, "charge_e": -0.73, "volume_Å³": 29.1, "moment_μB": 0.0, "atoms_near": "Hf -0.74 -2.17 1.22; Hf -1.20 1.69 -1.60; Si -1.81 0.85 1.77; Hf 2.14 1.15 1.51; N 1.97 -2.09 0.66; N 0.61 2.78 -1.06; N 3.07 0.48 -0.31; Si 1.08 0.30 -2.95; Si 3.18 -1.24 -0.19; N 1.78 -0.08 3.12"}, "moving_most_across_the_top": "the guest", "at_the_end": {"neighbours": {"Hf": {"count": 6, "shortest_Å": 2.78, "mean_Å": 2.99}, "Si": {"count": 1, "shortest_Å": 2.81, "mean_Å": 2.81}}, "charge_e": -1.42, "volume_Å³": 32.7, "moment_μB": 0.0}, "jump_Å": 3.96, "neighbours_left_behind": 5, "other_atoms_that_moved_over_1_Å": ["Si 2.2"], "band": [[0.0, 0.0], [0.1, 0.15], [0.1, 0.73], [0.2, 0.83], [0.9, 2.41], [1.8, 3.21], [2.4, 3.4], [3.1, 2.79], [3.5, 1.62], [3.8, 0.78], [4.0, 0.6]], "other_bands'_tops_eV": ["3.48", "3.51", "3.58"], "moved_with_spin": false, "rise_in_the_cell's_pressure_from_start_to_top_GPa": 1.62}}], "run_times": ["a search for paths on the learned potential PET-MAD-S 1.6 (113 atoms): 4,236 s on 16 vCPUs (Intel Xeon).", "r²SCAN relaxations and elastic bands in our DFT code, for a guest in a void, 17 runs (113 atoms): 22 to 197 s each on one H100.", "searches for saddles and their ends with a learned potential, and not DFT, 8 runs (113 atoms): 30 to 158 s each on one shared H100.", "a search for paths on the learned potential PET-MAD-S 1.6, 3 runs (113 atoms): 881 to 2,993 s each on 4 vCPUs (AMD EPYC, Intel Xeon).", "searches for lower electronic states, and single points in r²SCAN, PBEsol and RPBE, in our DFT code, 9 runs (112 to 113 atoms): 42 to 139 s each on one H100.", "r²SCAN relaxation of an element's crystal in our DFT code (2 atoms): 18 s on 8 vCPUs (AMD EPYC).", "PBEsol relaxation of an element's crystal in our DFT code (2 atoms): 12 s on 8 vCPUs (AMD EPYC).", "RPBE relaxation of an element's crystal in our DFT code (2 atoms): 16 s on 8 vCPUs (AMD EPYC)."]}